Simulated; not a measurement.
{"material": "amorphous SiO₂/largely crystalline HfO₂ with an oxide layer of Po, at 3.6×10¹⁴ cations/cm²", "family": "thinner and thicker dipole layers between amorphous silica and largely crystalline hafnia", "design": {"dopant": "Po", "codopant": null, "share": 50, "cations": 4}, "added_cations_1e14_per_cm2": {"Po": 3.63}, "method": "Learned potentials made this structure. NEP89 quenched the two films, and PET-MAD relaxed them, and then, with every mass set to 25 u, melted the middle of the stack at 5000 K, held it at 3200 K for 4.5 ps, cooled it to 1400 K in 9 ps and then to 100 K, and relaxed it. r²SCAN at 500 eV (PAW, Γ point, dipole correction) then relaxed it for up to 12 steps, towards 0.12 eV/Å. Atoms tagged 0 stayed where the potentials put them, and those tagged 2 moved as one body. The undoped stacks' and crystalline oxides' values were calculated beforehand in the DFT code, with the same PAW files. A threshold shift is the vacuum step of a blank, which is the same stack with a layer of HfO₂, less this stack's. The blank's layer has as many cations as this one. What HSE06 adds to the blank is taken from a blank with eight. No cell was tested for whether bonds still join the silica to the hafnia.", "check_against_measurements": "At this dose the method failed its check. With La, Al and Y, mean shifts from the blank were 0.165 V off, where predicting no shift gives 0.166, though the three came out in the measured order. From the stack with no layer, which wasn't the check's zero, they were 0.05 V off. The measured values were interpolated or scaled from other doses, and the other elements and quantities are unchecked at this one. No measured shift was compared for Po.", "limits": "There is no silicon channel, gate metal or fixed charge, and the layer was put at the interface by hand. The potentials have no explicit long-range electrostatics. PET-MAD's energies favour large dipoles more than r²SCAN's do, so it probably exaggerates differences between layers. The slab's free faces can set its gap. The melt's height is fixed by an assumed volume for each oxide, which the added thickness mostly repeats.", "note": "This is one small glass. Its step scatters from glass to glass by 0.6 to 1.2 V, depending on the layer, so only the mean of many is a prediction. A state's shares are as the DFT code divides it among the atoms, and another division would give other shares.", "zero_of_the_shifts": "The blank only adds HfO₂ to HfO₂, which should shift nothing, yet its vacuum step lies 0.21 ± 0.05 V from that of the stack with no layer, for an unknown cause. So the zero of these shifts is unsure by about that much, and those from the blank were mostly more negative than the measured ones.", "threshold_shift_of_all_cells_V": {"mean": -0.795, "standard_error": 0.072, "cells": 125, "mean_from_the_stack_with_no_layer": -0.567}, "r2SCAN": {"vacuum_step_hafnia_less_silica_eV": -0.935, "slab_gap_eV": 3.389, "highest_filled_state_shares": {"O": 0.95, "Si": 0.0, "Hf": 0.05, "Po": 0.0}, "lowest_empty_state_shares": {"O": 0.45, "Si": 0.02, "Hf": 0.08, "Po": 0.45}, "threshold_shift_V": -0.44, "largest_force_left_eV_per_angstrom": 0.047, "dopants": {"Po": {"effective_coordination_number": 3.73, "oxygen_bond_angstrom": 2.099, "share_of_its_oxygens_on_Si": 0.36, "share_of_its_oxygens_on_Hf": 0.57}}, "Si_O_Si_bridges": 43, "oxygens_on_one_Si": 10, "O_O_bonds": 0}, "structure_from_the_learned_potentials": {"cell_angstrom": [10.5, 10.5, 28.0], "elements": "O O O O Si O O Si O O O Si O O Si O O Si O O O O O O O O O O Si O Si O Si O O Si O Si O O O O Si O Si O O Si O O Si Si Si O O Si O O O O O Si Si O Si Si O Si Si Si O O O O O O O O O O Hf Hf Hf Hf Hf O Hf O O Hf Hf O O O O O O O O Hf O O O Hf Hf O Hf O O Hf Hf O Hf O O Hf O O O O O O Hf O O Hf Hf Hf O O Hf Hf Hf O Hf O O O O O O O O O O Po Po O O Po Po O O O O O", "tags": "010000101011000010001100101101100111011101101010101010001111111000110110212121212221211122121222221122121221111222212111122112112111222211111221111111111111", "positions_angstrom": [[1.927, 1.31, 7.632], [6.971, 7.505, 11.634], [3.949, 4.829, 5.861], [0.362, 1.265, 5.511], [1.901, 1.433, 5.999], [4.692, 8.739, 5.376], [5.695, 5.44, 13.732], [2.369, 4.428, 5.99], [9.782, 1.152, 11.701], [0.579, 6.617, 7.434], [3.802, 3.847, 11.682], [7.408, 6.22, 10.727], [9.398, 4.539, 7.212], [5.057, 4.369, 8.061], [8.849, 8.543, 6.056], [2.846, 0.21, 5.484], [0.739, 9.416, 11.92], [0.757, 1.27, 8.748], [10.086, 7.746, 5.335], [2.122, 8.178, 5.856], [8.725, 9.38, 12.595], [0.642, 6.249, 12.175], [7.41, 8.107, 5.423], [7.438, 3.297, 8.437], [5.567, 2.671, 10.105], [5.612, 6.641, 6.67], [4.738, 7.898, 9.527], [2.194, 8.018, 10.139], [5.364, 5.053, 6.63], [10.381, 3.765, 11.84], [4.891, 2.69, 11.572], [6.166, 9.104, 7.495], [8.04, 3.655, 6.96], [1.647, 1.938, 12.44], [0.104, 5.174, 9.591], [8.744, 8.147, 9.192], [9.86, 1.13, 7.944], [10.066, 10.309, 12.612], [4.24, 1.214, 11.772], [0.813, 2.398, 9.88], [2.357, 2.89, 5.437], [7.934, 9.299, 10.011], [8.026, 7.252, 15.602], [6.804, 4.389, 6.149], [0.409, 2.303, 11.45], [1.598, 4.3, 7.446], [3.912, 9.182, 11.66], [5.981, 8.136, 6.187], [6.331, 10.1, 11.95], [1.528, 5.65, 5.236], [4.9, 10.361, 11.228], [9.491, 1.085, 6.356], [6.117, 3.883, 9.214], [8.904, 10.156, 5.905], [3.611, 9.394, 7.682], [0.962, 7.053, 5.917], [5.955, 2.764, 12.814], [10.172, 8.066, 9.916], [7.942, 6.753, 9.316], [0.989, 10.335, 9.497], [6.348, 5.071, 10.335], [7.501, 9.061, 11.579], [3.665, 7.83, 10.788], [8.875, 8.168, 7.63], [4.966, 9.235, 8.574], [0.256, 5.11, 7.95], [3.758, 6.594, 11.781], [10.279, 5.266, 11.207], [3.306, 9.262, 6.083], [0.93, 8.976, 10.363], [5.127, 10.45, 9.614], [8.444, 2.309, 6.136], [2.584, 6.54, 22.702], [0.788, 0.32, 16.898], [2.579, 1.29, 22.705], [0.898, 3.055, 16.912], [6.081, 8.98, 22.761], [9.679, 0.168, 19.098], [4.328, 1.33, 20.751], [6.749, 8.234, 15.753], [9.582, 5.168, 21.231], [4.332, 2.583, 22.335], [0.833, 7.832, 22.332], [5.912, 3.89, 17.479], [7.83, 7.832, 22.332], [9.388, 7.933, 18.662], [9.764, 9.464, 17.422], [0.728, 5.665, 16.882], [7.831, 1.332, 20.75], [0.832, 2.582, 22.333], [9.629, 4.118, 17.149], [2.582, 8.98, 22.764], [9.267, 4.051, 15.167], [0.833, 4.054, 20.944], [0.828, 1.331, 20.749], [2.582, 3.731, 22.762], [9.58, 6.536, 22.703], [7.829, 6.582, 20.748], [5.958, 2.564, 18.967], [0.96, 1.596, 18.577], [6.08, 6.539, 22.702], [9.582, 3.728, 22.756], [6.377, 7.993, 18.529], [2.584, 10.418, 21.236], [6.179, 9.394, 17.288], [6.081, 1.29, 22.705], [6.081, 5.169, 21.232], [2.77, 2.73, 18.564], [9.566, 5.368, 18.983], [7.716, 6.615, 18.712], [4.302, 1.234, 18.624], [7.831, 9.305, 20.945], [6.082, 10.419, 21.235], [9.582, 8.976, 22.756], [6.082, 3.73, 22.759], [7.882, 1.588, 18.658], [4.329, 6.58, 20.746], [2.772, 0.573, 14.993], [1.226, 8.424, 17.662], [1.963, 8.192, 14.939], [6.329, 5.203, 19.007], [4.331, 4.053, 20.945], [4.331, 7.831, 22.333], [3.474, 3.145, 14.392], [6.36, 3.433, 15.326], [7.832, 2.583, 22.333], [0.65, 6.751, 18.637], [2.349, 9.531, 16.354], [4.332, 9.303, 20.946], [2.266, 5.493, 19.027], [3.884, 5.17, 13.129], [2.463, 4.401, 17.402], [9.583, 10.418, 21.233], [0.835, 9.305, 20.946], [2.582, 5.168, 21.232], [7.831, 4.055, 20.944], [6.054, 0.116, 19.033], [4.255, 4.832, 16.883], [9.713, 2.631, 18.729], [7.83, 3.174, 17.361], [2.548, 0.232, 19.088], [9.582, 1.286, 22.705], [0.83, 6.579, 20.748], [8.208, 6.444, 14.211], [4.836, 2.065, 16.808], [7.558, 4.447, 13.87], [0.716, 6.64, 14.371], [4.213, 9.869, 17.07], [2.292, 5.43, 14.416], [5.036, 1.92, 14.694], [1.361, 1.917, 14.481], [9.351, 8.184, 15.858], [8.679, 5.537, 11.466], [7.931, 0.05, 17.187], [0.01, 0.28, 14.099], [7.998, 6.041, 16.76]]}, "structure_after_r2SCAN": {"cell_angstrom": [10.5, 10.5, 28.0], "elements": "O O O O Si O O Si O O O Si O O Si O O Si O O O O O O O O O O Si O Si O Si O O Si O Si O O O O Si O Si O O Si O O Si Si Si O O Si O O O O O Si Si O Si Si O Si Si Si O O O O O O O O O O Hf Hf Hf Hf Hf O Hf O O Hf Hf O O O O O O O O Hf O O O Hf Hf O Hf O O Hf Hf O Hf O O Hf O O O O O O Hf O O Hf Hf Hf O O Hf Hf Hf O Hf O O O O O O O O O O Po Po O O Po Po O O O O O", "tags": "010000101011000010001100101101100111011101101010101010001111111000110110212121212221211122121222221122121221111222212111122112112111222211111221111111111111", "positions_angstrom": [[1.927, 1.31, 7.632], [6.933, 7.461, 11.618], [3.949, 4.829, 5.861], [0.362, 1.265, 5.511], [1.901, 1.433, 5.999], [4.692, 8.739, 5.376], [5.761, 5.346, 13.57], [2.369, 4.428, 5.99], [9.731, 1.113, 11.632], [0.579, 6.617, 7.434], [3.772, 3.806, 11.616], [7.379, 6.188, 10.698], [9.398, 4.539, 7.212], [5.057, 4.369, 8.061], [8.849, 8.543, 6.056], [2.846, 0.21, 5.484], [0.694, 9.383, 11.902], [0.757, 1.27, 8.748], [10.086, 7.746, 5.335], [2.122, 8.178, 5.856], [8.666, 9.351, 12.573], [0.65, 6.164, 12.167], [7.41, 8.107, 5.423], [7.438, 3.297, 8.437], [5.493, 2.612, 9.996], [5.612, 6.641, 6.67], [4.723, 7.89, 9.517], [2.156, 7.988, 10.114], [5.364, 5.053, 6.63], [10.302, 3.716, 11.819], [4.846, 2.642, 11.469], [6.166, 9.104, 7.495], [8.04, 3.655, 6.96], [1.6, 1.883, 12.376], [0.106, 5.158, 9.58], [8.7, 8.133, 9.185], [9.86, 1.13, 7.944], [10.004, 10.275, 12.555], [4.187, 1.178, 11.751], [0.797, 2.41, 9.857], [2.357, 2.89, 5.437], [7.868, 9.274, 10.001], [8.05, 7.09, 15.381], [6.804, 4.389, 6.149], [0.362, 2.272, 11.411], [1.598, 4.3, 7.446], [3.854, 9.142, 11.641], [5.981, 8.136, 6.187], [6.268, 10.049, 11.968], [1.528, 5.65, 5.236], [4.848, 10.318, 11.226], [9.491, 1.085, 6.356], [6.103, 3.852, 9.194], [8.904, 10.156, 5.905], [3.611, 9.394, 7.682], [0.962, 7.053, 5.917], [5.97, 2.694, 12.649], [10.125, 8.061, 9.912], [7.885, 6.742, 9.286], [0.982, 10.33, 9.496], [6.339, 5.007, 10.342], [7.442, 9.02, 11.566], [3.628, 7.791, 10.758], [8.875, 8.168, 7.63], [4.966, 9.235, 8.574], [0.256, 5.11, 7.95], [3.739, 6.552, 11.744], [10.274, 5.23, 11.189], [3.306, 9.262, 6.083], [0.9, 8.958, 10.343], [5.111, 10.436, 9.624], [8.444, 2.309, 6.136], [2.619, 6.362, 22.455], [0.806, 0.213, 16.684], [2.615, 1.112, 22.458], [0.928, 2.943, 16.672], [6.117, 8.802, 22.514], [9.698, 0.014, 18.86], [4.364, 1.152, 20.504], [6.774, 8.066, 15.504], [9.618, 4.99, 20.984], [4.367, 2.405, 22.088], [0.868, 7.654, 22.085], [5.976, 3.75, 17.268], [7.866, 7.654, 22.085], [9.411, 7.785, 18.422], [9.798, 9.33, 17.201], [0.724, 5.578, 16.613], [7.866, 1.154, 20.503], [0.868, 2.404, 22.086], [9.639, 3.963, 16.942], [2.618, 8.802, 22.517], [9.312, 3.892, 14.953], [0.869, 3.876, 20.697], [0.863, 1.153, 20.502], [2.618, 3.553, 22.515], [9.616, 6.358, 22.456], [7.864, 6.404, 20.501], [5.998, 2.418, 18.756], [1.012, 1.476, 18.362], [6.116, 6.361, 22.455], [9.618, 3.55, 22.509], [6.405, 7.844, 18.273], [2.62, 10.24, 20.989], [6.229, 9.247, 17.037], [6.117, 1.112, 22.458], [6.117, 4.991, 20.984], [2.821, 2.587, 18.271], [9.602, 5.218, 18.734], [7.746, 6.482, 18.484], [4.358, 1.089, 18.39], [7.867, 9.127, 20.698], [6.117, 10.241, 20.988], [9.618, 8.798, 22.509], [6.118, 3.552, 22.512], [7.911, 1.415, 18.43], [4.365, 6.402, 20.498], [2.77, 0.47, 14.841], [1.249, 8.295, 17.469], [1.983, 8.106, 14.811], [6.387, 5.05, 18.778], [4.367, 3.875, 20.698], [4.367, 7.653, 22.086], [3.509, 3.075, 14.292], [6.41, 3.307, 15.124], [7.868, 2.405, 22.086], [0.671, 6.615, 18.419], [2.402, 9.441, 16.228], [4.367, 9.125, 20.699], [2.285, 5.334, 18.745], [3.911, 5.105, 13.077], [2.524, 4.29, 17.112], [9.619, 10.24, 20.986], [0.871, 9.127, 20.699], [2.618, 4.99, 20.985], [7.867, 3.877, 20.696], [6.115, -0.037, 18.779], [4.33, 4.71, 16.673], [9.753, 2.48, 18.5], [7.871, 2.988, 17.131], [2.583, 0.072, 18.799], [9.618, 1.108, 22.458], [0.866, 6.401, 20.501], [8.294, 6.282, 14.008], [4.909, 1.927, 16.584], [7.603, 4.32, 13.683], [0.759, 6.529, 14.373], [4.291, 9.757, 16.839], [2.352, 5.338, 14.411], [5.047, 1.834, 14.504], [1.329, 1.791, 14.405], [9.382, 8.011, 15.654], [8.667, 5.513, 11.404], [7.975, -0.112, 16.935], [-0.08, 0.26, 14.046], [7.998, 5.867, 16.532]]}, "run_times": ["melt and quench of 2 cells with the learned potential PET-MAD, 64 runs (156 atoms): 1,996 to 5,693 s each on 4 vCPUs (AMD EPYC, Intel Xeon).", "r²SCAN relaxation, 128 runs (156 atoms): 351 to 2,498 s each on 16 vCPUs (AMD EPYC, Intel Xeon).", "HSE06 single point, 4 runs (156 atoms): 860 to 1,402 s each on 16 vCPUs (AMD EPYC, Intel Xeon)."]}